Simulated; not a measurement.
{"formula": "BaO3", "space_group": "Aea2", "property": "infrared spectrum", "method": {"name": "r²SCAN, from the harmonic vibrations at Γ and the Born charges", "program": "dft", "known_error": "In our tests of r²SCAN on 200 measured infrared and Raman lines of 41 crystals, half of the frequencies were within 1.6% and nine in ten within 7%, soft ones worst, but no intensity was compared with a measurement."}, "notes": ["By symmetry, the optical modes are 5A2, seen in Raman spectra alone; and 4A1 + 6B1 + 6B2, seen in both Raman and infrared spectra.", "Only a few kinds of bond are examined in naming a mode's motion, so it may also stretch others.", "The lines are at their harmonic, transverse frequencies. Stability away from Γ wasn't calculated. Intensities are areas, averaged over directions and for a mole of the formula as it's written. A relative one has the largest as 100, and is null where symmetry forbids the line. Brackets give the direction of the field that is absorbed. Only the main shares of the kinetic energy are given.", "The remaining notes are on the crystal's structure and ground state.", "The gap in r²SCAN is typically 20 to 30% too narrow, by our tests."], "caution": "Some of these results are doubtful; see the notes after them.", "structure": {"cell": {"a": 5.863, "b": 7.225, "c": 6.33}, "sites": [["Ba", "4a", 0, 0, 0], ["O", "4a", 0, 0, 0.4721], ["O", "8b", 0.093, 0.1436, 0.6061]], "relaxed_in": "r²SCAN", "starting_structure": "a calculated one from the Open Quantum Materials Database"}, "values": {"infrared_active_lines": 16, "strongest_line_cm-1": 725, "its_intensity_km_per_mol": 168, "total_intensity_km_per_mol": 840, "highest_polar_longitudinal_frequency_cm-1": 916, "lines": [{"frequency_cm-1": 43, "symmetry": "B1 (∥ a)", "relative_intensity": 12, "raman_active": true, "kinetic_energy": "Ba 51%, O 49%"}, {"frequency_cm-1": 84, "symmetry": "A2", "relative_intensity": null, "raman_active": true, "kinetic_energy": "Ba 80%, O 20%"}, {"frequency_cm-1": 108, "symmetry": "B2 (∥ b)", "relative_intensity": 3, "raman_active": true, "kinetic_energy": "Ba 93%"}, {"frequency_cm-1": 112, "symmetry": "B1 (∥ a)", "relative_intensity": 9, "raman_active": true, "kinetic_energy": "O 54%, Ba 46%"}, {"frequency_cm-1": 125, "symmetry": "B2 (∥ b)", "relative_intensity": 24, "raman_active": true, "kinetic_energy": "O 86%"}, {"frequency_cm-1": 170, "symmetry": "A1 (∥ c)", "relative_intensity": 90, "raman_active": true, "kinetic_energy": "O 76%, Ba 24%", "motion": "shifts O₃ groups"}, {"frequency_cm-1": 176, "symmetry": "A2", "relative_intensity": null, "raman_active": true, "kinetic_energy": "O 81%, Ba 19%", "motion": "shifts O₃ groups"}, {"frequency_cm-1": 180, "symmetry": "B1 (∥ a)", "relative_intensity": 85, "raman_active": true, "kinetic_energy": "O 82%, Ba 18%", "motion": "shifts O₃ groups"}, {"frequency_cm-1": 189, "symmetry": "B2 (∥ b)", "relative_intensity": 6, "raman_active": true, "kinetic_energy": "O 91%", "motion": "shifts O₃ groups"}, {"frequency_cm-1": 208, "symmetry": "B2 (∥ b)", "relative_intensity": 36, "raman_active": true, "kinetic_energy": "O 95%", "motion": "turns O₃ groups"}, {"frequency_cm-1": 218, "symmetry": "B1 (∥ a)", "relative_intensity": 0, "raman_active": true, "kinetic_energy": "O 90%", "motion": "turns O₃ groups"}, {"frequency_cm-1": 249, "symmetry": "A1 (∥ c)", "relative_intensity": 13, "raman_active": true, "kinetic_energy": "O 99%", "motion": "turns O₃ groups"}, {"frequency_cm-1": 267, "symmetry": "B2 (∥ b)", "relative_intensity": 64, "raman_active": true, "kinetic_energy": "O 94%", "motion": "turns O₃ groups"}, {"frequency_cm-1": 270, "symmetry": "A2", "relative_intensity": null, "raman_active": true, "kinetic_energy": "O 99%", "motion": "turns O₃ groups"}, {"frequency_cm-1": 289, "symmetry": "B1 (∥ a)", "relative_intensity": 33, "raman_active": true, "kinetic_energy": "O 98%", "motion": "turns O₃ groups"}, {"frequency_cm-1": 527, "symmetry": "A2", "relative_intensity": null, "raman_active": true, "kinetic_energy": "O 100%", "motion": "bends O₃ groups"}, {"frequency_cm-1": 535, "symmetry": "A1 (∥ c)", "relative_intensity": 14, "raman_active": true, "kinetic_energy": "O 100%", "motion": "bends O₃ groups"}, {"frequency_cm-1": 725, "symmetry": "B2 (∥ b)", "relative_intensity": 100, "raman_active": true, "kinetic_energy": "O 100%", "motion": "stretches O–O antisymmetrically"}, {"frequency_cm-1": 731, "symmetry": "B1 (∥ a)", "relative_intensity": 11, "raman_active": true, "kinetic_energy": "O 100%", "motion": "stretches O–O antisymmetrically"}, {"frequency_cm-1": 913, "symmetry": "A2", "relative_intensity": null, "raman_active": true, "kinetic_energy": "O 100%", "motion": "stretches O–O symmetrically"}, {"frequency_cm-1": 916, "symmetry": "A1 (∥ c)", "relative_intensity": 0, "raman_active": true, "kinetic_energy": "O 100%", "motion": "stretches O–O symmetrically"}]}, "ground_state": {"method": "r²SCAN", "program": "dft", "energy_above_hull_meV_per_atom": 103, "magnetic_order": "none"}, "notes_on_the_results": {"notes": ["The second strongest line, at 170 cm⁻¹, is 90% as strong as the strongest, so a small error could make them change places.", "The Born charges, as means over directions and each element's atoms, are 2.66 for Ba and −0.89 for O. A line's dipole needn't follow from the mean Born charges, since their principal values run from −1.60 to 0.71 for O."]}, "run_times": {"this_property": ["r²SCAN DFPT Γ-point phonons, permittivity and Born charges with their ground state (8 atoms, 128 k-points, further k-points of its own for the field's response): 16 s on 16 vCPUs (AMD EPYC)."]}}